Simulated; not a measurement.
{"formula": "NaBaCe2(CO3)4F", "space_group": "P6_3/mmc", "property": "orbital make-up of the electronic states", "method": {"name": "r²SCAN+U (U = 1 eV on Ce), with Löwdin's projections of the states", "program": "dft", "known_error": "We haven't tested it with a U on an f shell, and without a U another choice of orbitals often changes a share by 10 to 60% of itself, and typically moves a centre by 0.1 eV, or by 0.3 for an early metal's d and 0.7 for a metal's p."}, "notes": ["The DFT code projects the states on free atoms' orbitals, made orthogonal by Löwdin's method, and our own script averages over energy, so counts and shares are approximate.", "A shell's centre is the mean energy of the middle 80% of its filled states, over all its element's atoms, and its marks are the means around their 10% and 90% points. Its count includes its share of the bonds, so a formally empty shell has one too.", "What a shell has below the lowest energy that is counted, as in the 2s bands of N, O and F, is left out, so its count can be short.", "Energies are from the valence-band top, and states are counted down to −12 eV, or −17 for Ba 5p. A shell may have gaps between its marks, so its centre is a mean and needn't be a level. Weight in a distant band can pull a mark far out, and the centre too.", "The U lowers the filled states of the shell that it acts on and raises the empty ones, so these figures depend on its size.", "The shares of the highest filled and the lowest empty state are means over any states that are degenerate with them. Those within 0.3 eV can differ, since a flatter band nearby can outweigh that state.", "The rest of the states lies in shells that aren't named, such as most elements' outer s, or in no orbital, as between the atoms. Most metals' empty p shells aren't projected on, so their neighbours' counts and shares take in part of that weight.", "The empty d shell of Ba is projected on for the shares, and not for the counts.", "The d shells of Ba and Ce are wide enough to take in part of the neighbours' states, so their weight in the filled states can be too high.", "These states are calculated without spin–orbit coupling, which would split Ba 5p and Ce 4f.", "The remaining notes are on the crystal's structure and ground state.", "In our tests on UO₂, CeO₂ and CeF₃, the gap in r²SCAN+U was about 1 to 3 eV too narrow (against the measured gaps in Chen and Kaltsoyannis, J. Phys. Chem. C 126, 11426, 2022; Lukens et al., Chemical Science, 2023; and Itoh et al., Journal of Luminescence, 2009).", "r²SCAN+U can choose the wrong magnetic order, or give one to a crystal that really has none."], "caution": "The crystal's structure or ground state is in some doubt; see the notes after the results.", "structure": {"cell": {"a": 5.099, "c": 22.933}, "sites": [["Na", "2c", "1/3", "2/3", 0.25], ["Ba", "2a", 0, 0, 0], ["Ce", "4f", "1/3", "2/3", 0.6465], ["C", "4e", 0, 0, 0.1775], ["C", "4f", "1/3", "2/3", 0.0665], ["O", "12k", 0.1452, 0.2904, 0.1763], ["O", "12k", 0.4788, 0.9576, 0.0652], ["F", "2d", "1/3", "2/3", 0.75]], "relaxed_in": "r²SCAN+U (U = 1 eV on Ce)", "starting_structure": "a calculated one from the Materials Project"}, "values": {"filled_shells": {"Ba 5p": {"electrons_per_atom": 6.0, "centre_eV": -12.74, "lower_mark_eV": -12.8, "upper_mark_eV": -12.0}, "Ce 5d": {"electrons_per_atom": 1.1, "centre_eV": -5.75, "lower_mark_eV": -9.1, "upper_mark_eV": -3.2}, "Ce 4f": {"electrons_per_atom": 1.2, "centre_eV": -0.25, "lower_mark_eV": -3.4, "upper_mark_eV": 0.0}, "C 2p": {"electrons_per_atom": 1.4, "centre_eV": -7.94, "lower_mark_eV": -8.6, "upper_mark_eV": -7.4}, "O 2p": {"electrons_per_atom": 4.7, "centre_eV": -5.09, "lower_mark_eV": -8.9, "upper_mark_eV": -2.9}, "F 2p": {"electrons_per_atom": 5.5, "centre_eV": -5.2, "lower_mark_eV": -5.5, "upper_mark_eV": -4.1}}, "shares_within_0.3_eV_of_the_valence_band_top_percent": {"Ce 4f": 98}, "shares_within_0.3_eV_of_the_conduction_band_bottom_percent": {"Ce 4f": 97, "O 2p": 1, "Ce 5d": 1, "C 2p": 1}, "shares_of_the_highest_filled_state_percent": {"Ce 4f": 98, "F 2p": 1, "Ce 5d": 1}, "shares_of_the_lowest_empty_state_percent": {"Ce 4f": 97, "C 2p": 1, "Ce 5d": 1, "the rest": 1}, "other_spins_edge_below_the_valence_band_top_eV": 1.75, "other_spins_edge_above_the_conduction_band_bottom_eV": 0.89, "top_and_bottom_have_opposite_spins": false}, "ground_state": {"method": "r²SCAN+U", "program": "dft", "energy_above_hull_meV_per_atom": 0, "magnetic_order": "ferromagnetic", "kind_of_order_is_decided_in_this_method": false}, "notes_on_the_results": {"notes": ["The highest energy at which Ba 5p holds most of the states is −12.65 eV, and the next band begins 2.00 eV above that.", "The remaining notes are on the crystal's structure and ground state.", "The magnetic order is undecided, since the lowest states are too close to rank with confidence.", "The electrons with a U may settle in several states, and this is the lowest that a search found in this cell."]}, "run_times": {"this_property": ["r²SCAN+U single point with density of states, 2 runs (42 atoms, 108 k-points, 507-point k-mesh for the density of states, spin-polarised): 1.7 to 2.0 min each on 16 vCPUs (AMD EPYC).", "Of these, the runs added for the analysis of the shells (methods run: r²SCAN+U) used 27 vCPU-minutes.", "Of these, the runs added for the analysis of the band edges (methods run: r²SCAN+U) used 32 vCPU-minutes.", "A calculation may also rest on runs that weren't added for it."]}}